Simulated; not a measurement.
{"formula": "Ru4Rh5", "space_group": "I4/mmm", "property": "Bader charges", "method": {"name": "r²SCAN, with Bader's analysis of the density", "program": "our DFT code", "known_error": "In our tests on over 100 crystals, our DFT code's and VASP's mean charges of an element differed by 0.01 e in the median, and by about 0.3 e at most, in perchlorates, where our DFT code's match a calculation with all the electrons."}, "notes": ["A Bader charge is not an oxidation state: in a salt it's usually smaller, and in an alloy it also counts how the atoms share the space.", "Our own script averages the atoms' charges, and gives any maximum of the density on a bond between two like atoms of a non-metal or metalloid to those atoms.", "Electrons between the atoms, as in an electride, count as an atom's unless the density has a maximum there."], "structure": {"cell": {"a": 8.047, "c": 3.79}, "sites": [["Ru", "8i", 0.3399, 0, 0], ["Rh", "2a", 0, 0, 0], ["Rh", "8h", 0.3318, 0.3318, 0]], "relaxed_in": "r²SCAN", "starting_structure": "a calculated one from the Alexandria database"}, "values": {"mean_charges_e": {"Ru": 0.15, "Rh": -0.12}, "mean_basin_volumes_Å3": {"Ru": 13.3, "Rh": 13.9}}, "ground_state": {"method": "r²SCAN", "program": "our DFT code", "energy_above_hull_meV_per_atom": 24, "magnetic_order": "none"}, "run_times": {"this_property": ["Our DFT code, r²SCAN single point with Bader charges (9 atoms, 648 k-points): 19 s on 4 vCPUs (AMD EPYC)."]}}